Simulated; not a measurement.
{"formula": "ZrSe2", "space_group": "P6_3mc", "property": "Pockels effect", "method": {"name": "r²SCAN perturbation theory for χ⁽²⁾, the Raman tensors and the Born charges, and r²SCAN+rVV10 finite displacements for the vibrations at Γ, in a clamped cell at 0 K and at low optical frequency", "program": "The DFT code, with our own scripts for combining those by Veithen, Gonze and Ghosez's formula", "known_error": "In our tests on three crystals whose gaps in r²SCAN are under 1.5 eV, CdSe's r was 0.9 times the measured one, GaAs's 1.4 times, and CuCl's had the wrong sign."}, "notes": ["r is in Voigt's notation, with x along a and z along c. Symmetry gives the entries that aren't listed, and all change sign in the inverted crystal.", "Each largest value is over all polarisations of the light and directions of the field. The field's sense, which isn't given, is the one that makes r positive, and its parts' signs follow that.", "A field E changes the refractive index n by −n³rE/2."], "caution": "The crystal's structure or ground state is in some doubt; see the notes after the results.", "structure": {"cell": {"a": 3.791, "c": 12.539}, "sites": [["Zr", "2b", "1/3", "2/3", 0], ["Se", "2a", 0, 0, 0.1252], ["Se", "2b", "1/3", "2/3", 0.3752]], "relaxed_in": "r²SCAN+rVV10", "starting_structure": "a calculated one from the Open Quantum Materials Database"}, "values": {"largest_r_pm_per_V": 3.75, "largest_n3r_pm_per_V": 57.2, "largest_n3r_over_the_permittivity_along_the_field_pm_per_V": 8.19, "of_the_largest_r": {"light_polarised": "along c", "field": "along c", "electrons_part_pm_per_V": 3.57, "ions_part_pm_per_V": 0.17, "clamped_permittivity_along_the_field": 6.32, "vibrations_that_give_most": [{"frequency_cm-1": 195, "part_pm_per_V": 0.2, "kinetic_energy": "100% on Se"}, {"frequency_cm-1": 251, "part_pm_per_V": -0.03, "kinetic_energy": "63% on Zr and 37% on Se"}]}, "of_the_largest_n3r": {"light_polarised": "at θ = 47° from z, at any φ", "field": "at θ = 46° from z and at the light's φ plus 180°", "refractive_index": 2.847, "r_pm_per_V": 2.48, "electrons_part_pm_per_V": 1.22, "ions_part_pm_per_V": 1.26, "vibrations_that_give_most": [{"frequency_cm-1": 115, "part_pm_per_V": 1.18, "kinetic_energy": "63% on Zr and 37% on Se"}]}, "r_pm_per_V": {"r33": 3.75, "r51": -1.8, "r13": -0.01}, "electrons_parts_pm_per_V": {"r33": 3.57, "r51": -0.15, "r13": -0.07}, "ions_parts_pm_per_V": {"r33": 0.17, "r51": -1.64, "r13": 0.06}, "refractive_indices_for_light_polarised": {"across c": 3.524, "along c": 2.4}}, "ground_state": {"method": "r²SCAN+rVV10", "program": "dft", "energy_above_hull_meV_per_atom": 6, "magnetic_order": "none"}, "notes_on_the_results": {"notes": ["The electrons' response keeps r²SCAN's own gap, which is about 0.8 eV on its k-mesh, though a mesh can miss the band edges. The cell is clamped, as above its acoustic resonances, so the part that a piezoelectric strain adds is left out.", "The ratio of n³r to the clamped permittivity along the field is largest for about the same light and field as r.", "The remaining notes are on the crystal's structure and ground state.", "The crystal's relaxation began in space group Cmc2_1 with 6 atoms in the primitive cell, and ended within 0.03 Å of the higher symmetry of space group P6_3mc.", "The crystal lies 6 meV per atom above another structure of this formula, one from the Materials Project in space group P-3m1.", "At its size, the gap in r²SCAN+rVV10 is typically 20 to 40% too narrow, by our tests, and can be under half the real one."]}, "run_times": {"this_property": ["r²SCAN DFPT Raman tensors and χ⁽²⁾ with their ground state (6 atoms, 72 k-points, 1,734-point k-mesh for the density and further k-points of its own for the field's response): 5.9 min on 16 vCPUs (AMD EPYC).", "r²SCAN+rVV10 finite-difference Γ-point phonons with their ground state (6 atoms, 144 k-points): 48 s on 16 vCPUs (AMD EPYC).", "r²SCAN DFPT permittivity and Born charges with their ground state (6 atoms, 144 k-points, 588-point k-mesh for the density and further k-points of its own for the field's response): 79 s on 16 vCPUs (AMD EPYC).", "Together these used 2.1 vCPU-hours."]}}